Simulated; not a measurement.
{"formula": "Ti6CN3", "space_group": "P2_1/m", "property": "orbital make-up of the electronic states", "method": {"name": "r²SCAN, with Löwdin's projections of the states", "program": "our DFT code", "known_error": "In our tests on 61 crystals, our DFT code and VASP agreed within 0.05 eV on a centre and 1 point on a share nine times in ten, but another choice of orbitals often changes a share by 10 to 60% of itself, and typically moves a centre by 0.1 eV, or by 0.3 for an early metal's d and 0.7 for a metal's p."}, "notes": ["Our DFT code projects the states on free atoms' orbitals, made orthogonal by Löwdin's method, and our own script averages over energy, so counts and shares are approximate.", "A shell's centre is the mean energy of the middle 80% of its filled states, over all its element's atoms, and its marks are the means around their 10% and 90% points. Its count includes its share of the bonds, so a formally empty shell has one too.", "What a shell has below the lowest energy that is counted, as in the 2s bands of N, O and F, is left out, so its count can be short.", "Energies are from the Fermi level, and states are counted down to −12 eV. A shell may have gaps between its marks, so its centre is a mean and needn't be a level. Weight in a distant band can pull a mark far out, and the centre too.", "Densities of states are of both spins, and are converged to about 5%, except beside narrow peaks and in dips. Those at the Fermi level are averaged over about 0.1 eV, so beside a steep edge they take in its tail.", "The rest of the states lies in shells that aren't named, such as most elements' outer s, or in no orbital, as between the atoms. Most metals' empty p shells aren't projected on, so their neighbours' counts and shares take in part of that weight."], "values": {"filled_shells": {"Ti 3d": {"electrons_per_atom": 2.7, "centre_eV": -2.45, "lower_mark_eV": -5.9, "upper_mark_eV": -0.4}, "C 2p": {"electrons_per_atom": 3.4, "centre_eV": -3.47, "lower_mark_eV": -5.3, "upper_mark_eV": -2.1}, "N 2p": {"electrons_per_atom": 4.1, "centre_eV": -5.23, "lower_mark_eV": -6.4, "upper_mark_eV": -3.9}}, "states_at_the_fermi_level_per_eV_per_atom": 0.4, "mean_states_per_eV_per_atom_in_ranges_from_the_fermi_level": {"−1.5 to 0 eV": 0.6, "−0.3 to 0 eV": 0.51, "0 to 0.3 eV": 0.31, "0 to 1.5 eV": 0.5}, "shares_at_the_fermi_level_percent": {"Ti 3d": 88, "N 2p": 5, "C 2p": 2, "the rest": 6}, "states_at_the_fermi_level_per_eV_per_atom_of_its_element": {"Ti 3d": 0.59, "C 2p": 0.073, "N 2p": 0.064}}, "structure": {"cell": {"a": 8.859, "b": 2.979, "c": 9.368, "beta": 115.7}, "sites": [["Ti", "2e", 0.049, 0.25, 0.4064], ["Ti", "2e", 0.246, 0.25, 0.7584], ["Ti", "2e", 0.408, 0.25, 0.5716], ["Ti", "2e", 0.4338, 0.25, 0.1081], ["Ti", "2e", 0.764, 0.25, 0.7353], ["Ti", "2e", 0.8938, 0.25, 0.0689], ["C", "2e", 0.797, 0.25, 0.4272], ["N", "2e", 0.0175, 0.25, 0.7701], ["N", "2e", 0.415, 0.25, 0.3409], ["N", "2e", 0.6555, 0.25, 0.0684]], "relaxed_in": "r²SCAN", "starting_structure": "a calculated one from the Alexandria database"}, "ground_state": {"method": "r²SCAN", "program": "our DFT code", "energy_above_hull_meV_per_atom": 108, "magnetic_order": "none"}, "notes_on_the_results": {"notes": ["Within 1.5 eV of the Fermi level the density of states, per eV and atom and averaged over about 0.1 eV, is highest (0.76) at the upper end of that range. Within 1.5 eV of the Fermi level it is lowest (0.29) at +0.20 eV."]}, "run_times": {"this_property": ["Our DFT code, r²SCAN single point with density of states (20 atoms, 300 k-points, 1,584-point k-mesh for the density of states): 71 s on 16 vCPUs (AMD EPYC)."]}}